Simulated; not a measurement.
{"formula": "Fe4Co3Rh", "space_group": "P4/mmm", "property": "band gap", "method": {"name": "HSE06, without phonons or spin–orbit coupling", "program": "dft", "known_error": "In our tests HSE06 closed several narrow gaps, of up to 0.3 eV, and an optical one of 0.75 eV. A zero can also be false where the real crystal has a lower symmetry."}, "notes": ["The remaining notes are on the crystal's structure and ground state.", "r²SCAN puts the magnetic metals Cr, Fe and Co too low in energy beside many of their compounds, so one that has been made can seem unstable, most of all where that element is among its competing phases.", "r²SCAN can give a metal moments that are too large, or that the real one lacks, and can choose the wrong order."], "caution": "The crystal's structure or ground state is in some doubt; see the notes after the results.", "values": {"band_gap_eV": 0.0}, "structure": {"cell": {"a": 4.069, "c": 5.786}, "sites": [["Fe", "4i", 0, 0.5, 0.2417], ["Co", "1a", 0, 0, 0], ["Co", "1b", 0, 0, 0.5], ["Co", "1c", 0.5, 0.5, 0], ["Rh", "1d", 0.5, 0.5, 0.5]], "relaxed_in": "r²SCAN", "starting_structure": "a calculated one from the Alexandria database"}, "ground_state": {"method": "r²SCAN", "program": "dft", "energy_above_hull_meV_per_atom": 20, "band_gap_eV": 0.0, "magnetic_order": "ferromagnetic"}, "notes_on_the_results": {"notes": ["Neither spin has a gap at the Fermi level in HSE06.", "The remaining notes are on the crystal's structure and ground state.", "The ground state leaves out spin–orbit coupling, which is strong on Rh, and can change or remove the moments, and with them the order and any gap."]}, "run_times": {"this_property": ["HSE06 single point with band energies (8 atoms, 245 k-points, bands at 14 k-points, spin-polarised): 47 s on 16 vCPUs (Intel Xeon).", "HSE06 single point (8 atoms, 245 k-points, spin-polarised): 59 s on 16 vCPUs (Intel Xeon).", "Together these used 28 vCPU-minutes."]}}